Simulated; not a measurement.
{"formula": "ZrCo4Ag", "space_group": "F-43m", "property": "relaxed structure and formation energy", "method": {"name": "r²SCAN", "program": "dft", "known_error": "On magnetic metals in our tests, it missed measured formation enthalpies by 0.08 eV per atom and volumes by 2% on average. Its competing phases and elements may have used any of our builds. Put on one zero, their energies agreed within 0.13 meV per atom in nine of ten, but about one magnetic run in fifty ended in another state."}, "notes": ["A learned potential took the relaxation's first steps, and DFT finished it. No distortion of lower symmetry was looked for, except any that an order of spins or orbitals brings, so the crystal may be unstable against one.", "The hull is built from a list of measured and predicted phases of these elements, in the same method. Most of those were relaxed by a learned potential and then loosely by DFT, which in a few left the potential's cell as it was.", "In our tests the cohesive energies of 22 transition metals missed by 0.4 eV per atom on average, and a compound carries its elements' errors in proportion.", "The states at the Fermi level are averaged over about 0.1 eV.", "The formation energy is relative to ω-Zr (lower in r²SCAN than its usual form), ferromagnetic fcc Co (lower in r²SCAN than its usual form) and fcc Ag.", "Our list of phases has no other structure of this formula, so none was compared.", "r²SCAN puts the magnetic metals Cr, Fe and Co too low in energy beside many of their compounds, so one that has been made can seem unstable, most of all where that element is among its competing phases. In our tests, the formation energies of CoSb, Co₂P, Zr₂Co, HfCo₂, FeGe, FeSi and Cr₃Si lay about 0.1 to 0.2 eV per atom above measured ones, but those of Pt's alloys with Cr or Fe (CrPt₃, FePt, FePt₃ and Fe₃Pt) lay about as far below.", "r²SCAN can give a metal moments that are too large, or that the real one lacks, and can choose the wrong order."], "structure": {"cell": {"a": 6.858}, "sites": [["Zr", "4a", 0, 0, 0], ["Co", "16e", 0.6257, 0.6257, 0.6257], ["Ag", "4c", 0.25, 0.25, 0.25]], "relaxed_in": "r²SCAN", "before_relaxation": {"source": "a calculated one from the Alexandria database", "space_group": "F-43m", "cell": {"a": 6.878}, "sites": [["Zr", "4a", 0, 0, 0], ["Co", "16e", 0.6248, 0.6248, 0.6248], ["Ag", "4c", 0.25, 0.25, 0.25]]}}, "values": {"formation_energy_eV_per_atom": -0.078, "energy_above_hull_meV_per_atom": 80, "cohesive_energy_eV_per_atom": 4.66, "band_gap_eV": 0.0, "states_at_fermi_level_per_eV_per_atom": 1.01, "unenhanced_sommerfeld_coefficient_mJ_per_K2_per_mol_of_atoms": 2.38, "density_g_per_cm3": 8.95, "volume_Å3_per_atom": 13.44, "magnetic_order": "ferromagnetic", "kind_of_order_is_decided_in_this_method": true, "net_moment_μB_per_formula_unit": 5.89, "dimensions_of_bonding": 3, "is_polar": false, "nearest_neighbours_Å": {"Co–Co": 2.41, "Co–Ag": 2.84, "Zr–Co": 2.84}, "neighbours": {"Zr": "12 Co at 2.84 Å and 4 Ag at 2.97 Å", "Co": "6 Co (3 at 2.41 and 3 at 2.44 Å), 3 Zr at 2.84 Å and 3 Ag at 2.84 Å [icosahedron]", "Ag": "12 Co at 2.84 Å and 4 Zr at 2.97 Å"}, "lowest_mixture_of_other_formulas": [{"formula": "Zr6Co23", "space_group": "Fm-3m", "share_of_atoms": 0.806, "formation_energy_eV_per_atom": -0.195, "structure_is_from": "the Materials Project"}, {"formula": "Ag", "share_of_atoms": 0.167}, {"formula": "Co", "share_of_atoms": 0.028}], "energy_above_that_mixture_meV_per_atom": 80}, "run_times": {"relaxation_and_ground_state": ["The learned potential PET-OMat, first guess at the structure, which DFT may not use (6 atoms): 14 s on 4 vCPUs (AMD EPYC).", "r²SCAN single point, 2 runs (6 atoms, spin-polarised): 9 s (5×5×5 k-mesh) and 27 s (8×8×8 k-mesh, light settings) on 4 vCPUs.", "r²SCAN relaxation (6 atoms, 8×8×8 k-mesh, spin-polarised, 6 steps): 17 s on 4 vCPUs (AMD EPYC).", "r²SCAN relaxation, 2 runs (12 atoms, 256 k-points, spin-polarised): 17 s (6 steps) and 43 s (8 steps) on 16 vCPUs.", "r²SCAN single point, 9 runs: from 5 s (6 atoms, 8×8×8 k-mesh, light settings) to 64 s (12 atoms, 256 k-points, spin-polarised, light settings) on 4 vCPUs, summing to 4.4 min.", "r²SCAN single point (12 atoms, 500 k-points, spin-polarised): 14 s on 16 vCPUs (AMD EPYC).", "r²SCAN single point with band energies (6 atoms, 10×10×10 k-mesh, bands at 108 k-points, spin-polarised): 23 s on 4 vCPUs (AMD EPYC).", "Together these used 43 vCPU-minutes."]}}